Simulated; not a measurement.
{"formula": "Gd4N2Se2S", "space_group": "C2/m", "property": "Bader charges", "method": {"name": "r²SCAN, with Bader's analysis of the density", "program": "our DFT code", "known_error": "In our tests on over 100 crystals, our DFT code's and VASP's mean charges of an element differed by 0.01 e in the median, and by about 0.3 e at most, in perchlorates, where our DFT code's match a calculation with all the electrons."}, "notes": ["Sites are numbered by element in the order of the structure's list, and are given only where an element's atoms differ by 0.05 e or more.", "A Bader charge is not an oxidation state: in a salt it's usually smaller, and in an alloy it also counts how the atoms share the space.", "Our own script averages the atoms' charges, and gives any maximum of the density on a bond between two like atoms of a non-metal or metalloid to those atoms.", "The remaining notes are on the crystal's structure and ground state.", "The gap in r²SCAN is typically 20 to 30% too narrow, by our tests.", "r²SCAN can choose the wrong magnetic order, or give one to a crystal that really has none."], "values": {"mean_charges_e": {"Gd": 1.89, "N": -1.74, "Se": -1.34, "S": -1.39}, "charges_of_unlike_sites_e": {"Gd1": 1.91, "Gd2": 1.86}, "mean_basin_volumes_Å3": {"Gd": 17.2, "N": 18.1, "Se": 37.0, "S": 27.2}}, "structure": {"cell": {"a": 13.396, "b": 3.95, "c": 10.244, "beta": 130.36}, "sites": [["Gd", "4i", 0.2451, 0, 0.3578], ["Gd", "4i", 0.4415, 0, 0.1421], ["N", "4i", 0.3512, 0, 0.6408], ["Se", "4i", 0.1613, 0, 0.7697], ["S", "2a", 0, 0, 0]], "relaxed_in": "r²SCAN", "starting_structure": "a calculated one, made by putting other elements into a structure from the Materials Project or the Crystallography Open Database and relaxing it with the learned potential PET-OMat"}, "ground_state": {"method": "r²SCAN", "program": "our DFT code", "energy_above_hull_meV_per_atom": 0, "magnetic_order": "antiferromagnetic"}, "run_times": {"this_property": ["Our DFT code, r²SCAN single point with Bader charges (9 atoms, 180 k-points, spin-polarised): 58 s on 16 vCPUs (Intel Xeon)."]}}